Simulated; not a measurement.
{"formula": "SrHfSi2O7", "space_group": "C2", "property": "electronic permittivity and Born charges", "method": {"name": "HSE06 perturbation theory, with the ions held, on the structure from r²SCAN", "program": "dft", "known_error": "In our tests of HSE06 on 19 crystals without moments, the electronic permittivity was typically 2% from the measured one, and at worst 35% too low."}, "notes": ["The indices and the reflectance, at normal incidence, hold well below the gap and above the vibrations, and the polarisability is by Clausius and Mossotti's relation. A single permittivity is a mean over directions, and the single index and the reflectance follow from the mean electronic permittivity. The principal indices are listed lowest first, and the birefringence is their spread.", "Tensors have x along a and y in the plane of a and b, and a Born tensor is that of the atom at its site's listed position, with a row for each direction of the field. An element's sites are numbered in the structure's order.", "The structure's stability wasn't tested in HSE06.", "The values leave out spin–orbit coupling.", "The remaining notes are on the crystal's structure and ground state.", "The gap in r²SCAN is typically 20 to 30% too narrow, by our tests."], "structure": {"cell": {"a": 7.023, "b": 8.707, "c": 4.674, "beta": 100.18}, "sites": [["Sr", "2a", 0, 0, 0], ["Hf", "2a", 0, 0.5993, 0], ["Si", "4c", 0.2095, 0.2749, 0.4256], ["O", "2b", 0, 0.2101, 0.5], ["O", "4c", 0.1361, 0.7794, 0.276], ["O", "4c", 0.1737, 0.436, 0.2461], ["O", "4c", 0.2218, 0.6428, 0.7806]], "relaxed_in": "r²SCAN", "starting_structure": "a calculated one from the Open Quantum Materials Database"}, "values": {"electronic_permittivity": 3.01, "refractive_index": 1.74, "principal_refractive_indices": [1.712, 1.74, 1.755], "birefringence": 0.043, "reflectance_below_the_gap": 0.072, "electronic_polarisability_Å3_per_formula_unit": 13.5, "electronic_permittivity_tensor": [[3.06, 0, 0.05], [0, 3.03, 0], [0.05, 0, 2.95]], "born_charges_e": [{"site": "Sr", "mean": 2.5, "tensor": [[2.65, 0, 0.25], [0, 2.64, 0], [0.19, 0, 2.2]]}, {"site": "Hf", "mean": 5.01, "tensor": [[5.25, 0, 0.07], [0, 5.0, 0], [0.21, 0, 4.78]]}, {"site": "Si", "mean": 3.53, "tensor": [[3.55, -0.41, 0.02], [-0.33, 3.4, -0.34], [-0.05, -0.14, 3.63]]}, {"site": "O1", "mean": -1.96, "tensor": [[-2.97, 0, 0.42], [0, -1.43, 0], [0.48, 0, -1.48]]}, {"site": "O2", "mean": -2.08, "tensor": [[-1.7, -0.25, -0.69], [-0.25, -2.03, -0.34], [-0.72, -0.37, -2.49]]}, {"site": "O3", "mean": -2.11, "tensor": [[-1.7, 0.58, -0.33], [0.6, -2.69, 1.02], [-0.36, 0.94, -1.93]]}, {"site": "O4", "mean": -2.12, "tensor": [[-2.62, -0.41, 0.63], [-0.3, -1.78, 0.55], [0.68, 0.62, -1.96]]}]}, "ground_state": {"method": "r²SCAN", "program": "dft", "energy_above_hull_meV_per_atom": 26, "magnetic_order": "none"}, "notes_on_the_results": {"notes": ["The remaining notes are on the crystal's structure and ground state.", "The crystal lies 26 meV per atom above another structure of this formula, one from OQMD in space group P2_1/c."]}, "run_times": {"this_property": ["HSE06 single point (11 atoms, 24 k-points): 6 s on 16 vCPUs (Intel Xeon).", "HSE06 DFPT permittivity and Born charges with their ground state (11 atoms, 24 k-points, further k-points of its own for the field's response): 25 s on 16 vCPUs (Intel Xeon).", "Together these used 8.3 vCPU-minutes."]}}